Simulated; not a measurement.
{"formula": "Ti2CuGa3", "space_group": "Fmmm", "property": "plasma frequency and Fermi velocity", "method": {"name": "r²SCAN", "program": "The DFT code and BoltzTraP2 26.3.1", "known_error": "In our tests on 28 metals, its plasma frequencies missed the measured ones by 13% in the median and were mostly too high, most of all in the magnets Fe and FeSn, at 1.7 and 2.6 times the measured."}, "notes": ["BoltzTraP2 interpolated the bands from 3780 irreducible k-points. The sums over the Fermi surface are at 300 K, without spin–orbit coupling. The plasma frequency is Drude's, unscreened. All electrons are taken to have one mean free path λ, which isn't calculated. Correlations that make electrons heavier are left out."], "structure": {"cell": {"a": 5.878, "b": 8.357, "c": 14.503}, "sites": [["Ti", "8f", 0.25, 0.25, 0.25], ["Ti", "8g", 0.247, 0, 0], ["Cu", "8i", 0, 0, 0.3335], ["Ga", "8i", 0, 0, 0.1705], ["Ga", "16m", 0, 0.2442, 0.4148]], "relaxed_in": "r²SCAN", "starting_structure": "a calculated one from the Alexandria database"}, "values": {"plasma_frequency_eV": 2.34, "rms_fermi_velocity_1e5_m_per_s": 3.02, "resistivity_times_mean_free_path_1e-16_ohm_m2": 29.8, "lowest_plasma_frequency_eV": 1.77, "highest_plasma_frequency_eV": 3.13, "resistivity_times_mean_free_path_along_best_axis_1e-16_ohm_m2": 17.7, "resistivity_times_mean_free_path_along_worst_axis_1e-16_ohm_m2": 47.6}, "ground_state": {"method": "r²SCAN", "program": "dft", "energy_above_hull_meV_per_atom": 29, "magnetic_order": "none"}, "notes_on_the_results": {"notes": ["The plasma frequency is 3.13 eV along a, 1.88 along b and 1.77 along c, with a root mean square of 2.34. On their own k-mesh, these sums have 0.34 states per eV and atom at the Fermi level.", "The resistivity times λ is 17.7 × 10⁻¹⁶ Ω m² along a, 42.9 along b and 47.6 along c, with a harmonic mean of 29.8."]}, "run_times": {"this_property": ["r²SCAN single point with band energies, 11 runs (12 atoms, 240 k-points): from 12 s (bands at 96 k-points) to 81 s (bands at 1,260 k-points) on 16 vCPUs, summing to 6.4 min.", "BoltzTraP2, band interpolation and Boltzmann transport, 4 runs (12 atoms): from 4 s (7 bands, 96 irreducible k-points) to 11 s (8 bands, 1,350 irreducible k-points) on 4 vCPUs (AMD EPYC), summing to 24 s.", "BoltzTraP2, band interpolation and Boltzmann transport (12 atoms, 8 bands, 3,780 irreducible k-points): 66 s on 32 vCPUs (AMD EPYC).", "Together these used 2.3 vCPU-hours."]}}